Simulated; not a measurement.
{"formula": "NbFe4Sn", "space_group": "F-43m", "property": "orbital make-up of the electronic states", "method": {"name": "r²SCAN, with Löwdin's projections of the states", "program": "our DFT code", "known_error": "In our tests on 61 crystals, our DFT code and VASP agreed within 0.05 eV on a centre and 1 point on a share nine times in ten, but another choice of orbitals often changes a share by 10 to 60% of itself, and typically moves a centre by 0.1 eV, or by 0.3 for an early metal's d and 0.7 for a metal's p."}, "notes": ["Our DFT code projects the states on free atoms' orbitals, made orthogonal by Löwdin's method, and our own script averages over energy, so counts and shares are approximate.", "A shell's centre is the mean energy of the middle 80% of its filled states, over all its element's atoms, and its marks are the means around their 10% and 90% points. Its count includes its share of the bonds, so a formally empty shell has one too.", "Energies are from the Fermi level, and states are counted down to −12 eV, or −17 for Nb 4d, Sn 5s and Sn 5p. A shell may have gaps between its marks, so its centre is a mean and needn't be a level. Weight in a distant band can pull a mark far out, and the centre too.", "Densities of states are of both spins, and are converged to about 5%, except beside narrow peaks and in dips. Those at the Fermi level are averaged over about 0.1 eV, so beside a steep edge they take in its tail.", "The rest of the states lies in shells that aren't named, such as most elements' outer s, or in no orbital, as between the atoms. Most metals' empty p shells aren't projected on, so their neighbours' counts and shares take in part of that weight.", "These states are calculated without spin–orbit coupling, which would split Sn 5p.", "The remaining notes are on the crystal's structure and ground state.", "r²SCAN puts the magnetic metals Cr, Fe and Co too low in energy beside many of their compounds, so one that has been made can seem unstable, most of all where that element is among its competing phases.", "r²SCAN can give a metal moments that are too large, or that the real one lacks, and can choose the wrong order."], "structure": {"cell": {"a": 6.971}, "sites": [["Nb", "4a", 0, 0, 0], ["Fe", "16e", 0.6252, 0.6252, 0.6252], ["Sn", "4c", 0.25, 0.25, 0.25]], "relaxed_in": "r²SCAN", "starting_structure": "a calculated one from the Open Quantum Materials Database"}, "values": {"filled_shells": {"Nb 4d": {"electrons_per_atom": 4.4, "centre_eV": -2.53, "lower_mark_eV": -5.2, "upper_mark_eV": -0.5}, "Fe 3d": {"electrons_per_atom": 6.8, "centre_eV": -2.53, "lower_mark_eV": -4.4, "upper_mark_eV": -0.7}, "Sn 5s": {"electrons_per_atom": 1.3, "centre_eV": -8.63, "lower_mark_eV": -9.8, "upper_mark_eV": -3.8}, "Sn 5p": {"electrons_per_atom": 3.2, "centre_eV": -3.9, "lower_mark_eV": -6.2, "upper_mark_eV": -0.8}}, "states_at_the_fermi_level_per_eV_per_atom": 0.22, "mean_states_per_eV_per_atom_in_ranges_from_the_fermi_level": {"−1.5 to 0 eV": 1.04, "−0.3 to 0 eV": 0.81, "0 to 0.3 eV": 0.19, "0 to 1.5 eV": 0.66}, "shares_at_the_fermi_level_percent": {"Fe 3d": 60, "Nb 4d": 15, "Sn 5p": 9, "Sn 5s": 1, "the rest": 14}, "states_at_the_fermi_level_per_eV_per_atom_of_its_element": {"Nb 4d": 0.2, "Fe 3d": 0.2, "Sn 5s": 0.017, "Sn 5p": 0.12}}, "ground_state": {"method": "r²SCAN", "program": "our DFT code", "energy_above_hull_meV_per_atom": 17, "magnetic_order": "ferrimagnetic"}, "notes_on_the_results": {"notes": ["Within 1.5 eV of the Fermi level the density of states, per eV and atom and averaged over about 0.1 eV, is highest (1.58) at −1.10 eV. It stays above half of that from −1.38 to −0.78 eV. Within 1.5 eV of the Fermi level it is lowest (0.16) at +0.10 eV."]}, "run_times": {"this_property": ["Our DFT code, r²SCAN single point with density of states (6 atoms, 9×9×9 k-mesh, 16×16×16 k-mesh for the density of states, spin-polarised): 73 s on 4 vCPUs (AMD EPYC)."]}}